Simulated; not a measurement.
{"property": "how strain changes a hop's barrier", "host": "bcc W", "formula": "W", "defect": "Si on a site of W paired with a vacancy of W", "symbol": "Si_W–v_W", "method": "Plane-wave PAW DFT, in a supercell of 128 sites with 4×4×4 k-points, Methfessel–Paxton smearing of 0.2 eV and the defect's own symmetry, at 0 K and without vibrations, dispersion or spin–orbit coupling. The starts are the lowest form and the highest saddle of the lowest path for long-range travel that a search with elastic bands had found in r²SCAN, without strain and with an older build. That path keeps the vacancy within 4.5 Å of the guest. PBEsol relaxed the atoms to 0.005 eV/Å without strain, and to 0.01 at each strain of the series. The saddle, to twice those forces, came from a minimum-mode search on 2×2×2 k-points that tested its curvature and order once but not its ends, and was mostly followed by relaxations across that mode and our own Newton steps along it. r²SCAN and RPBE each moved the atoms again, without strain. Each method has its own lattice and elastic constants, and its cutoff's middle is 390 eV in PBEsol, 450 eV in r²SCAN and 390 eV in RPBE. Each relaxed cell was searched for lower electronic states of that symmetry. A strained one starts from the unstrained structure and magnetic order, so another form may come lower under strain. Dipoles come from the stress less the perfect supercell's, averaged over the defect's own symmetry.", "known_error": "This kind missed its check against measurements. The main methods missed five measured migration volumes, all small and four of them in metals, by 93% of their mean size on average, and one in its sign. PBEsol came within 15% on average of ten activation volumes of diffusion in Cu, Ag, Au and Al, but those are mostly the vacancy's formation. Five interstitials' anisotropies at rest in bcc metals came within 4% on average, though four were measured only as one range. No compound or saddle's anisotropy was checked. The k-mesh suits the barrier and the migration volume, in which its error mostly cancels, but is coarse for each state's own relaxation volume and dipole. ", "definitions": "Strain and stress are positive in tension. The conventional cell's a lies along x and its b in the plane of x and y, and tensors are listed as xx, yy, zz, yz, xz and xy. The elastic dipole is minus the formation energy's slope in the strain, with the atoms' chemical potentials fixed. The relaxation volume is that energy's slope in the pressure, where 1 Å³ is 6.24 meV/GPa. It's the crystal's change of volume at a fixed number of sites. An atom's listed neighbours are only its nearest, and may leave out bonds that are over about a tenth longer. So these volumes and the series leave out the new site that a vacancy's atom may take elsewhere, which its formation volume and enthalpy would include. The barrier is the saddle's energy over the lowest form's, which needn't lie beside it, and leaves out the defect's formation. The migration dipole is the saddle's less the mean over the lowest form's orientations, and a positive migration volume means that pressure raises the barrier. Under biaxial strain the crystal is a film on the named plane with a free face, and under uniaxial stress a bar along the named direction with free sides, both by linear elasticity. Slopes are for the printed orientation under each equivalent plane or direction. The series takes at each sign the one that lowers the energy most, as if the defect could turn, and does so for the form and the saddle separately, so it gives the easiest copy of this hop, which needn't be enough for long-range travel. The barrier's slopes hold only while a strain splits the lowest form's orientations by less than kT.", "notes": [], "host_crystal": {"space_group": "Im-3m", "a_b_c_Å": {"PBEsol": [3.154, 3.154, 3.154], "r²SCAN": [3.169, 3.169, 3.169], "RPBE": [3.197, 3.197, 3.197]}, "volume_per_atom_Å3": {"PBEsol": 15.69, "r²SCAN": 15.91, "RPBE": 16.34}, "bulk_modulus_GPa": {"PBEsol": 322, "r²SCAN": 319, "RPBE": 293}, "elastic_constants_in_PBEsol_GPa": {"C11": 549, "C12": 209, "C44": 149}}, "lowest_form": {"structure_in_PBEsol": {"point_group_within_0.04_Å": "3m", "in_words": "One Si has 10 W at 2.68 to 2.98 Å, and lies 0.22 Å from a site of W, which in the perfect crystal has 8 neighbours at a mean 2.73 Å. A site of W, which in the perfect crystal has 8 neighbours at a mean 2.73 Å, is empty, with 1 Si at 2.51 Å and 7 W at 2.68 to 2.70 Å from its middle.", "nearest_atoms_Å": ["Si -0.72 -0.72 0.72", "W 2.25 -0.83 0.83", "W -2.42 0.74 -0.74", "W -0.83 2.25 0.83", "W 0.74 0.74 2.42", "W 0.74 -2.42 -0.74", "W -0.83 -0.83 -2.25", "W 2.28 -0.83 -2.28", "W 2.28 2.28 0.83", "W 2.28 2.28 -2.28", "W -0.83 2.28 -2.28", "W -2.42 -2.42 -0.72", "W 0.72 -2.42 2.42", "W -2.42 0.72 2.42", "W -2.41 -2.41 2.41"]}, "Bader_charges_and_volumes_in_PBEsol": "Si -0.24 e and 15.4 Å³", "elastic_dipole_eV": {"PBEsol": [-16.7, -16.7, -16.7, 0.6, 0.6, -0.6], "r²SCAN": [-17.0, -17.0, -17.0, 0.7, 0.7, -0.7], "RPBE": [-15.3, -15.3, -15.3, 0.6, 0.6, -0.6]}, "relaxation_volume_Å3": {"PBEsol": -8.3, "r²SCAN": -8.5, "RPBE": -8.4}}, "saddle": {"structure_in_PBEsol": {"point_group_within_0.04_Å": "m", "in_words": "One Si has 8 W at 2.64 to 2.78 Å, and lies on a site of W, which in the perfect crystal has 8 neighbours at a mean 2.73 Å. A site of W, which in the perfect crystal has 8 neighbours at a mean 2.73 Å, is empty, with 1 W at 1.63 Å, 6 W at 2.64 to 2.75 Å and 1 Si at 2.73 Å from its middle. The host's other largest moves are W by 1.11 Å.", "nearest_atoms_Å": ["Si -0.80 -0.78 0.78", "W 1.70 -0.18 0.18", "W -0.72 2.27 0.77", "W -0.72 -0.77 -2.27", "W 2.36 2.31 -2.31", "W -0.75 2.34 -2.34", "W -2.34 0.79 -0.79", "W -2.35 -2.38 -0.78", "W -2.35 0.78 2.38", "W -2.35 -2.37 2.37", "W 0.80 -2.34 2.34", "W 2.39 -0.81 -2.37", "W 2.39 2.37 0.81", "W 0.77 0.80 2.44", "W 0.77 -2.44 -0.80"]}, "Bader_charges_and_volumes_in_PBEsol": "Si -0.27 e and 14.3 Å³", "elastic_dipole_eV": {"PBEsol": [-15.8, -16.9, -16.9, 3.4, -2.8, 2.8], "r²SCAN": [-15.7, -16.9, -16.9, 3.5, -2.7, 2.7], "RPBE": [-14.3, -15.1, -15.1, 3.2, -2.6, 2.6]}, "relaxation_volume_Å3": {"PBEsol": -8.2, "r²SCAN": -8.3, "RPBE": -8.1}}, "hop": {"largest_moves_between_its_ends": "W by (-1.5, 1.6, -1.6) Å", "barrier_eV": {"PBEsol": 1.85, "r²SCAN": 2.04, "RPBE": 1.81}, "migration_dipole_eV": {"PBEsol": [0.8, -0.3, -0.3, 3.4, -2.8, 2.8], "r²SCAN": [1.3, 0.1, 0.1, 3.5, -2.7, 2.7], "RPBE": [1.1, 0.2, 0.2, 3.2, -2.6, 2.6]}, "migration_volume_Å3": {"PBEsol": 0.0, "r²SCAN": 0.2, "RPBE": 0.3}, "slopes_of_the_barrier": {"meV_per_%_of_biaxial_strain": {"(1 1 0), (1 0 -1)": {"PBEsol": 54, "r²SCAN": 47, "RPBE": 43}, "(1 -1 0), (1 0 1)": {"PBEsol": -50, "r²SCAN": -51, "RPBE": -50}, "(0 1 -1)": {"PBEsol": -70, "r²SCAN": -77, "RPBE": -69}, "(0 1 1)": {"PBEsol": 55, "r²SCAN": 51, "RPBE": 47}}, "meV_per_%_of_strain_under_uniaxial_stress": {"[1 0 0]": {"PBEsol": -10, "r²SCAN": -12, "RPBE": -9}, "[0 1 0], [0 0 1]": {"PBEsol": 4, "r²SCAN": 3, "RPBE": 1}}}, "classical_rates_with_an_assumed_prefactor_of_1e13_per_s": {"at_400_°C": {"log10_of_hops_per_s": {"PBEsol": -0.9, "r²SCAN": -2.3, "RPBE": -0.5}, "factor_at_1_GPa_of_pressure": {"PBEsol": 0.99, "r²SCAN": 0.97, "RPBE": 0.97}, "range_of_the_methods_in_decades": 1.8}}}, "agreement_of_the_methods": "Each of the defect's volumes and slopes has 3 methods. Of the 7 that aren't close to zero, they agree on every sign, and their range is a median 10% of the largest size.", "series_in_PBEsol": {"hydrostatic_pressure": {"volume_change_%": [-1.5, 0.0, 1.5], "pressure_GPa": [5.0, 0.0, -4.67], "lowest_form": {"mean_distance_from_Si_to_its_10_nearest_W_Å": [2.811, 2.828, 2.845], "mean_distance_from_an_empty_site_of_W_to_its_neighbours_Å": [2.651, 2.668, 2.685]}, "saddle": {"mean_distance_from_Si_to_its_8_nearest_W_Å": [2.708, 2.723, 2.739], "mean_distance_from_an_empty_site_of_W_to_its_neighbours_Å": [2.546, 2.562, 2.578]}, "barrier_eV": [1.852, 1.851, 1.849]}, "biaxial_strain_on_(1 1 0)_unless_another_is_named": {"strain_%": [-2.0, -1.0, 0.0, 1.0, 2.0], "stress_GPa": [-12.59, -5.97, 0.0, 5.35, 10.14], "volume_change_per_unit_strain": 1.17, "lowest_form": {"plane": ["(1 -1 0)", "(1 -1 0)", null, "(1 1 0)", "(1 1 0)"], "mean_distance_from_Si_to_its_10_nearest_W_Å": [2.804, 2.816, 2.828, 2.843, 2.858], "mean_distance_from_an_empty_site_of_W_to_its_neighbours_Å": [2.641, 2.655, 2.668, 2.681, 2.693]}, "saddle": {"plane": ["(0 1 1)", "(0 1 1)", null, "(0 1 -1)", "(0 1 -1)"], "mean_distance_from_Si_to_its_8_nearest_W_Å": [2.697, 2.711, 2.723, 2.738, 2.753], "mean_distance_from_an_empty_site_of_W_to_its_neighbours_Å": [2.543, 2.553, 2.562, 2.574, 2.585]}, "barrier_eV": [1.719, 1.796, 1.851, 1.783, 1.71]}, "uniaxial_stress_along_[1 0 0]_unless_another_is_named": {"strain_%": [-1.0, 0.0, 1.0], "stress_GPa": [-4.45, 0.0, 4.21], "volume_change_per_unit_strain": 0.45, "lowest_form": {"mean_distance_from_Si_to_its_10_nearest_W_Å": [2.823, 2.828, 2.833], "mean_distance_from_an_empty_site_of_W_to_its_neighbours_Å": [2.663, 2.668, 2.673]}, "saddle": {"direction": ["[0 1 0]", null, "[1 0 0]"], "mean_distance_from_Si_to_its_8_nearest_W_Å": [2.72, 2.723, 2.73], "mean_distance_from_an_empty_site_of_W_to_its_neighbours_Å": [2.556, 2.562, 2.565]}, "barrier_eV": [1.838, 1.851, 1.836]}}, "run_times": ["PBEsol relaxation and search for lower states of the perfect supercell, in the DFT code (128 atoms): 61 s on 32 vCPUs (AMD EPYC).", "PBEsol relaxation and search for lower states, in the DFT code (127 atoms): 429 s on 32 vCPUs (AMD EPYC).", "PBEsol relaxations and searches for lower states under strain of the perfect supercell, in the DFT code, 7 runs (128 atoms): 158 to 738 s each on 32 vCPUs (AMD EPYC, Intel Xeon).", "PBEsol relaxations and searches for lower states under strain, in the DFT code, 3 runs (127 atoms): 1,022 to 5,848 s each on 32 vCPUs (AMD EPYC, Intel Xeon).", "PBEsol saddle search, in the DFT code (127 atoms): 616 s on 32 vCPUs (AMD EPYC).", "PBEsol saddle search and search for lower states, in the DFT code (127 atoms): 752 s on 32 vCPUs (Intel Xeon).", "PBEsol saddle searches and searches for lower states under strain, in the DFT code, 3 runs (127 atoms): 3,160 to 9,479 s each on 32 vCPUs (Intel Xeon).", "r²SCAN relaxation and search for lower states of the perfect supercell, in the DFT code (128 atoms): 78 s on 32 vCPUs (AMD EPYC).", "r²SCAN relaxation and search for lower states, in the DFT code (127 atoms): 1,251 s on 32 vCPUs (AMD EPYC 9755).", "r²SCAN saddle search and search for lower states, in the DFT code (127 atoms): 3,670 s on 32 vCPUs (Intel Xeon).", "RPBE relaxation and search for lower states of the perfect supercell, in the DFT code (128 atoms): 65 s on 32 vCPUs (AMD EPYC).", "RPBE relaxation and search for lower states, in the DFT code (127 atoms): 664 s on 32 vCPUs (Intel Xeon).", "RPBE saddle search and search for lower states, in the DFT code (127 atoms): 803 s on 32 vCPUs (Intel Xeon)."]}